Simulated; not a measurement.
{"formula": "LaOBr", "space_group": "P4/nmm", "property": "Seebeck coefficient against doping and temperature", "of": {"carriers": "electrons"}, "method": {"name": "Boltzmann equation at a constant relaxation time, on r²SCAN's bands with spin–orbit coupling", "program": "The DFT code and BoltzTraP2 26.3.1", "known_error": "In our only tests with gaps over 1 eV in r²SCAN, on three oxides and TiCoSb, whose gaps reach 2.2 eV, it fell short of all 14 measured coefficients, typically by a third."}, "notes": ["BoltzTraP2 interpolated the bands from 88 k-points that symmetry leaves distinct, and misses further points near the edges by about 1 meV.", "Each mass is that of one parabolic band with as many electrons and the same conductivity or Seebeck coefficient.", "The values without an axis are for grains of all orientations side by side.", "While one sign of carrier conducts, the coefficient depends on how the relaxation time changes with energy, and not on its length. The second set of values has scattering in proportion to the density of states, which in doped crystals missed measurements by more, nearly always falling short, and sometimes had the wrong sign.", "The highest power factor is sought among the dopings of 10¹⁷ to 10²¹ per cm³ that give the coefficient the carriers' own sign, and leave the Fermi level within 0.5 eV of the gap.", "Doping only moves the Fermi level in the static crystal's bands, which is crude at 10²¹ per cm³. Phonon drag and polarons are left out, and whether the crystal can be so doped or so heated isn't calculated.", "The remaining notes are on the crystal's structure and ground state.", "The gap in r²SCAN is typically 20 to 30% too narrow, by our tests."], "values": {"net_doping_per_cm3": [1e+18, 1e+19, 1e+20, 1e+21], "seebeck_coefficient_microvolt_per_K": {"300 K": [-480, -285, -115, -24], "600 K": [-572, -375, -188, -48], "900 K": [-625, -427, -235, -75]}, "seebeck_coefficient_with_scattering_by_density_of_states_microvolt_per_K": {"300 K": [-425, -233, -74, -9], "600 K": [-514, -317, -134, -13], "900 K": [-566, -368, -177, -25]}, "seebeck_coefficient_by_axis_microvolt_per_K": {"a": {"300 K": [-481, -286, -116, -27], "600 K": [-575, -378, -192, -53], "900 K": [-630, -432, -240, -79]}, "c": {"300 K": [-476, -281, -108, 13], "600 K": [-554, -356, -164, 1], "900 K": [-594, -396, -200, -30]}}, "conductivity_over_relaxation_time_1e18_per_ohm_m_s": {"300 K": [0.032, 0.32, 3.0, 20], "600 K": [0.029, 0.29, 2.8, 18], "900 K": [0.025, 0.25, 2.4, 16]}, "conductivity_over_relaxation_time_by_axis_1e18_per_ohm_m_s": {"a": {"300 K": [0.04, 0.4, 3.8, 27], "600 K": [0.037, 0.36, 3.5, 26], "900 K": [0.032, 0.32, 3.1, 22]}, "c": {"300 K": [0.016, 0.16, 1.5, 4.4], "600 K": [0.014, 0.13, 1.2, 4.3], "900 K": [0.011, 0.1, 0.95, 4.0]}}, "fermi_level_above_the_conduction_band_bottom_eV": {"300 K": [-0.08, -0.02, 0.08, 0.32], "600 K": [-0.22, -0.1, 0.04, 0.31], "900 K": [-0.38, -0.2, -0.01, 0.28]}, "conductivity_mass_in_electron_masses": {"300 K": [0.88, 0.88, 0.93, 1.4], "600 K": [0.97, 0.98, 1.0, 1.5], "900 K": [1.1, 1.1, 1.2, 1.7]}, "seebeck_mass_in_electron_masses": {"300 K": [0.9, 0.9, 0.92, 0.8], "600 K": [0.92, 0.92, 0.93, 0.81], "900 K": [0.92, 0.93, 0.93, 0.86]}, "highest_power_factor_over_relaxation_time_1e10_W_per_m_K2_s": {"300 K": 4.0, "600 K": 10, "900 K": 15}, "doping_at_that_power_factor_per_cm3": {"300 K": 7e+19, "600 K": 2e+20, "900 K": 3e+20}, "seebeck_coefficient_at_that_power_factor_microvolt_per_K": {"300 K": -136, "600 K": -152, "900 K": -164}, "gap_of_these_bands_eV": 4.15}, "structure": {"origin_choice": 2, "cell": {"a": 4.142, "c": 7.647}, "sites": [["La", "2c", 0.25, 0.25, 0.1572], ["O", "2a", 0.75, 0.25, 0], ["Br", "2c", 0.25, 0.25, 0.6427]], "relaxed_in": "r²SCAN", "starting_structure": "a measured one from the Crystallography Open Database"}, "ground_state": {"method": "r²SCAN", "program": "dft", "energy_above_hull_meV_per_atom": 0, "magnetic_order": "none"}, "notes_on_the_results": {"notes": ["The bands have a gap of 4.15 eV, against a gap of 4.29 eV without spin–orbit coupling. r²SCAN puts empty f bands too low and filled ones too high, so these results would be unreliable if the narrow f bands of La lay near a band edge, which this calculation doesn't tell.", "Within 0.3 eV of their bottom, the conduction bands have minima at Γ (one valley)."]}, "run_times": {"this_property": ["r²SCAN+SOC single point with band energies, 3 runs (6 atoms, 64 k-points): from 6 s (bands at 7 k-points) to 22 s (bands at 69 k-points) on 4 vCPUs (Intel Xeon), summing to 50 s.", "BoltzTraP2, band interpolation and Boltzmann transport (6 atoms, 14 bands, 88 irreducible k-points): 9 s on 4 vCPUs (AMD EPYC).", "BoltzTraP2, band interpolation and search for valleys (6 atoms, 14 bands, 88 irreducible k-points): 2 s on 4 vCPUs (AMD EPYC).", "Together these used 4.1 vCPU-minutes."]}}